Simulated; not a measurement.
{"formula": "CaRh3Si2", "space_group": "P6/mmm", "property": "optical response and colour of a metal", "method": {"name": "r²SCAN", "program": "dft", "known_error": "In our tests on 21 metals, its reflectance near 633 nm missed the measured one by 4 percentage points in the median, but by 19 to 28 in copper, TiN and AuAl₂, and in an earlier test by 38 in VN."}, "notes": ["The spectrum is that of independent particles, without local fields or spin–orbit coupling. The free electrons' damping isn't calculated, but taken as 0.1 eV. The transitions between bands are smeared by 0.1 eV, and their lifetimes, which would smooth peaks and dips, are left out.", "A reflectance is a flat surface's at normal incidence, and the colour is that of its mirror reflection in daylight. They and ε are means over polarisations. The film is free-standing and has that mean ε, and the sunlight is AM1.5G. The sphere is far smaller than the wavelength, and a value for a range is a mean over photon energy.", "The lowest plasmon is taken as the first energy at which ε₁ rises through zero with an ε₂ under 2, or under 5 if that zero is sharp. The strongest peak of energy loss can lie far higher. Over 8 eV ε₁ often grazes zero, so the plasmon can be many eV wide, and another zero could have counted. Its energy hasn't been tested against measurement."], "structure": {"cell": {"a": 5.599, "c": 3.555}, "sites": [["Ca", "1a", 0, 0, 0], ["Rh", "3g", 0.5, 0, 0.5], ["Si", "2c", "1/3", "2/3", 0]], "relaxed_in": "r²SCAN", "starting_structure": "a calculated one from the Open Quantum Materials Database"}, "values": {"unscreened_plasma_energy_of_free_electrons_eV": 5.8, "least_unscreened_plasma_energy_over_polarisations_eV": 3.26, "polarisation_of_plasmon_and_onset": "along c", "lowest_plasmon_eV": 18.72, "interband_onset_eV": null, "reflectance_percent": {"450 nm": 52, "550 nm": 66, "633 nm": 64, "650 nm": 64}, "permittivity_at_633_nm": {"ε1": -4.5, "ε2": 16}, "interband_ε2": {"0.5 eV": 11, "0.75 eV": 11, "1 eV": 27, "1.25 eV": 20, "1.5 eV": 21, "2 eV": 15, "3 eV": 7.2, "5 eV": 5.9}, "plasmonic_quality_−ε1/ε2_at_633_nm": 0.28, "colour_CIELAB": {"L*": 84, "a*": -6, "b*": 10, "C*": 12}, "sunlight_absorbed_by_an_opaque_piece_percent": 38, "daylight_through_a_10_nm_film_percent": 29, "width_of_hyperbolic_range_eV": 0.0, "absorption_of_a_small_sphere_in_water_um2_per_um3": {"400 to 700 nm": 23, "700 to 1350 nm": 3.6}, "mean_interband_ε2_from_800_to_2500_nm": 18}, "ground_state": {"method": "r²SCAN", "program": "dft", "energy_above_hull_meV_per_atom": 36, "magnetic_order": "none"}, "notes_on_the_results": {"notes": ["The free electrons' plasma energy is 5.80 eV (3.3 across c and 8.9 along c). The plasmon is given for light polarised along c, where the crystal conducts best. That polarisation's ε₁ first rises through zero at 4.52 eV, but with an ε₂ of 4.2 that is too damped to count as a plasmon. With such a loss a zero counts only if its width is under a fifth of its energy, and this one's width is 1.77 eV. The lowest zero that is sharp, or has little loss, is the plasmon at 18.72 eV.", "Up to 8 eV, the mean ε₂ of the transitions between bands has local peaks of 28 at 1.0 eV and 6.7 at 7.3 eV. For light polarised along c, the ε₂ of the transitions between bands is already over 1 at 0.3 eV, the lowest energy that is looked at, so no onset is given. A clear window, in which it stays under 1 just above the plasmon, is looked for only where the plasmon lies under 5 eV.", "At 633 nm, by axis, ε is 3.3 + 20i across c and −20 + 6.8i along c. Depending on the polarisation, it reflects 52% across c and 87% along c, a contrast of 36 points by the unrounded values.", "The absorption of a small sphere of it in water has no strong, clear peak between 0.5 and 5 eV, but rises to 51 μm² per μm³ by 5 eV. The sphere's plasmon needs ε₁ near −3.5 and a small ε₂.", "From 0.66 eV to 2.18 eV, ε₁ is negative for one polarisation and positive for another, and that is the widest of several such stretches. But to count as hyperbolic it has to be larger in size than ε₂ in both, and no such range is 0.05 eV wide. Within that stretch it comes nearest at 0.92 eV, where ε is 13 + 19i across c and −64 + 40i along c.", "The remaining notes are on the crystal's structure and ground state.", "The crystal lies 36 meV per atom above another structure of this formula, one from our own calculations in space group Imma."]}, "run_times": {"this_property": ["r²SCAN single point with independent-particle optics (6 atoms, 768 k-points, 86 bands, k·p interpolation between the k-points): 64 s on 4 vCPUs (AMD EPYC)."]}}